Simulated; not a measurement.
{"formula": "Fe2Pd(P2O7)2", "space_group": "P2_1/c", "property": "electric field gradients and quadrupole couplings", "method": {"name": "r²SCAN+U (U = 2.5 eV on Fe)", "program": "dft", "known_error": "In our tests on 74 crystals, none a known magnet or with a U, 83 quadrupole couplings lay typically 10% from the measured ones, but small ones can be far off, and in four salts with nearly degenerate d orbitals Fe's Mössbauer splittings were mostly 1.6 to 3 times too large."}, "notes": ["The gradients are for atoms at rest. Vzz is the tensor's principal value of largest size. A coupling is the size of eQVzz/h, for the isotope's tabulated quadrupole moment Q (Stone, IAEA, INDC(NDS)-0833, 2021). A site's number counts its element's sites in the structure's order.", "The gradients are those of the magnetic state, whose order, uneven filling of the orbitals or slight distortion can give a site a gradient or an asymmetry that the structure's symmetry forbids. Where it makes a site's atoms differ, the largest is given. An NQR line leaves out the hyperfine field of that order, which would split it.", "The remaining notes are on the crystal's structure and ground state.", "In our tests on oxides, the gap in r²SCAN with a U missed measured ones by 0.5 eV on average, and was about as often too wide as too narrow.", "r²SCAN+U can choose the wrong magnetic order, or give one to a crystal that really has none."], "caution": "Some of these results are doubtful; see the notes after them.", "values": {"sites": {"Fe": {"Vzz_1e21_V_per_m2": 2.7, "asymmetry": 0.54}, "Pd": {"Vzz_1e21_V_per_m2": null}, "P1": {"Vzz_1e21_V_per_m2": 4.7, "asymmetry": 0.61}, "P2": {"Vzz_1e21_V_per_m2": 4.86, "asymmetry": 0.58}, "O1": {"Vzz_1e21_V_per_m2": 9.9, "asymmetry": 0.17, "Vzz_axis": "towards a neighbouring P", "isotope": "17O", "quadrupole_coupling_size_MHz": 6.13, "highest_NQR_line_MHz": 1.83}, "O2": {"Vzz_1e21_V_per_m2": -10.4, "asymmetry": 0.7, "Vzz_axis": "at 84° to its shortest bond (to P)", "isotope": "17O", "quadrupole_coupling_size_MHz": 6.42, "highest_NQR_line_MHz": 1.78}, "O3": {"Vzz_1e21_V_per_m2": 10.6, "asymmetry": 0.05, "Vzz_axis": "towards a neighbouring P", "isotope": "17O", "quadrupole_coupling_size_MHz": 6.54, "highest_NQR_line_MHz": 1.96}, "O4": {"Vzz_1e21_V_per_m2": -10.7, "asymmetry": 0.89, "Vzz_axis": "at 88° to its shortest bond (to P)", "isotope": "17O", "quadrupole_coupling_size_MHz": 6.65, "highest_NQR_line_MHz": 1.79}, "O5": {"Vzz_1e21_V_per_m2": 13.9, "asymmetry": 0.45, "Vzz_axis": "at 22° to its shortest bond (to P)", "isotope": "17O", "quadrupole_coupling_size_MHz": 8.58, "highest_NQR_line_MHz": 2.48}, "O6": {"Vzz_1e21_V_per_m2": 10.4, "asymmetry": 0.07, "Vzz_axis": "towards a neighbouring P", "isotope": "17O", "quadrupole_coupling_size_MHz": 6.45, "highest_NQR_line_MHz": 1.93}, "O7": {"Vzz_1e21_V_per_m2": 9.91, "asymmetry": 0.16, "Vzz_axis": "towards a neighbouring P", "isotope": "17O", "quadrupole_coupling_size_MHz": 6.14, "highest_NQR_line_MHz": 1.83}}}, "structure": {"cell": {"a": 6.672, "b": 5.213, "c": 17.014, "beta": 110.92}, "sites": [["Fe", "4e", 0.2193, 0.2529, 0.3792], ["Pd", "2a", 0, 0, 0], ["P", "4e", 0.1134, 0.2455, 0.6685], ["P", "4e", 0.4494, 0.2253, 0.5939], ["O", "4e", 0.0185, 0.525, 0.8796], ["O", "4e", 0.0337, -0.0052, 0.1222], ["O", "4e", 0.1347, 0.228, 0.2585], ["O", "4e", 0.2622, 0.21, 0.0106], ["O", "4e", 0.3507, 0.2209, 0.6669], ["O", "4e", 0.3782, 0.5747, 0.3824], ["O", "4e", 0.4744, 0.0441, 0.4114]], "relaxed_in": "r²SCAN+U (U = 2.5 eV on Fe)", "starting_structure": "a guess, made by putting other elements into another crystal's structure, and relaxing or resizing it with learned potentials"}, "ground_state": {"method": "r²SCAN+U", "program": "dft", "energy_above_hull_meV_per_atom": 0, "magnetic_order": "antiferromagnetic"}, "notes_on_the_results": {"notes": ["In 10²¹ V/m², Vzz comes out as −26.9 (asymmetry 0.17) at Pd. That isn't given as a value, since it's what is left of large parts that cancel, on which our codes have disagreed.", "By Löwdin's projections, O3's p orbital along the axis of Vzz holds 1.57 electrons, and the two across it 1.80 each on average; O4's p orbital along the axis of Vzz holds 1.86 electrons, and the two across it 1.63 each on average; O5's p orbital along the axis of Vzz holds 1.48 electrons, and the two across it 1.81 each on average. These counts move charge from anions to cations, so they compare only between sites with like neighbours, and to about 0.03 electron. In our tests such counts followed large changes of a gradient, but not always those of about 10%.", "Where the asymmetry is near 1, Vzz's sign and axis say little."]}, "run_times": {"this_property": ["r²SCAN+U single point with electric field gradients (84 atoms, 40 k-points, spin-polarised): 8.4 min on 16 vCPUs (AMD EPYC).", "r²SCAN+U single point (84 atoms, 40 k-points, spin-polarised): 13 min on 16 vCPUs (AMD EPYC).", "Together these used 5.7 vCPU-hours."]}}